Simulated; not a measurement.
{"formula": "Ti3Ir2CuGaAl2", "space_group": "Amm2", "property": "orbital make-up of the electronic states", "method": {"name": "r²SCAN, with Löwdin's projections of the states", "program": "our DFT code", "known_error": "In our tests on 61 crystals, our DFT code and VASP agreed within 0.05 eV on a centre and 1 point on a share nine times in ten, but another choice of orbitals often changes a share by 10 to 60% of itself, and typically moves a centre by 0.1 eV, or by 0.3 for an early metal's d and 0.7 for a metal's p."}, "notes": ["Our DFT code projects the states on free atoms' orbitals, made orthogonal by Löwdin's method, and our own script averages over energy, so counts and shares are approximate.", "A shell's centre is the mean energy of the middle 80% of its filled states, over all its element's atoms, and its marks are the means around their 10% and 90% points. Its count includes its share of the bonds, so a formally empty shell has one too.", "Energies are from the Fermi level, and states are counted down to −12 eV, or −17 for Ti 3d, Ga 4s, Ga 4p and Al 3p. A shell may have gaps between its marks, so its centre is a mean and needn't be a level. Weight in a distant band can pull a mark far out, and the centre too.", "Densities of states are of both spins, and are converged to about 5%, except beside narrow peaks and in dips. Those at the Fermi level are averaged over about 0.1 eV, so beside a steep edge they take in its tail.", "The rest of the states lies in shells that aren't named, such as most elements' outer s, or in no orbital, as between the atoms. Most metals' empty p shells aren't projected on, so their neighbours' counts and shares take in part of that weight.", "These states are calculated without spin–orbit coupling, which would split Ir 5d."], "caution": "The crystal's structure or ground state is in some doubt; see the notes after the results.", "structure": {"cell": {"a": 2.983, "b": 12.417, "c": 7.189}, "sites": [["Ti", "2a", 0, 0, 0], ["Ti", "4d", 0, 0.1914, 0.4177], ["Ir", "4e", 0.5, 0.1702, 0.1109], ["Cu", "2a", 0, 0, 0.6105], ["Ga", "2b", 0.5, 0, 0.3347], ["Al", "4e", 0.5, 0.1361, 0.7518]], "relaxed_in": "r²SCAN", "starting_structure": "a calculated one from the Open Quantum Materials Database"}, "values": {"filled_shells": {"Ti 3d": {"electrons_per_atom": 2.9, "centre_eV": -2.46, "lower_mark_eV": -5.4, "upper_mark_eV": -0.6}, "Ir 5d": {"electrons_per_atom": 8.0, "centre_eV": -3.65, "lower_mark_eV": -5.2, "upper_mark_eV": -2.0}, "Cu 3d": {"electrons_per_atom": 9.7, "centre_eV": -4.3, "lower_mark_eV": -5.2, "upper_mark_eV": -3.3}, "Ga 4s": {"electrons_per_atom": 1.2, "centre_eV": -7.38, "lower_mark_eV": -9.9, "upper_mark_eV": -2.6}, "Ga 4p": {"electrons_per_atom": 2.6, "centre_eV": -3.68, "lower_mark_eV": -7.4, "upper_mark_eV": -1.0}, "Al 3p": {"electrons_per_atom": 2.5, "centre_eV": -3.69, "lower_mark_eV": -7.2, "upper_mark_eV": -0.9}}, "states_at_the_fermi_level_per_eV_per_atom": 0.27, "mean_states_per_eV_per_atom_in_ranges_from_the_fermi_level": {"−1.5 to 0 eV": 0.5, "−0.3 to 0 eV": 0.27, "0 to 0.3 eV": 0.57, "0 to 1.5 eV": 0.94}, "shares_at_the_fermi_level_percent": {"Ti 3d": 65, "Ir 5d": 15, "Al 3p": 6, "Ga 4p": 3, "Cu 3d": 3, "Ga 4s": 2, "the rest": 6}, "states_at_the_fermi_level_per_eV_per_atom_of_its_element": {"Ti 3d": 0.53, "Ir 5d": 0.19, "Cu 3d": 0.067, "Ga 4s": 0.042, "Ga 4p": 0.081, "Al 3p": 0.072}}, "ground_state": {"method": "r²SCAN", "program": "our DFT code", "energy_above_hull_meV_per_atom": 28, "magnetic_order": "ferromagnetic", "kind_of_order_is_decided_in_this_method": false}, "notes_on_the_results": {"notes": ["Within 1.5 eV of the Fermi level the density of states, per eV and atom and averaged over about 0.1 eV, is highest (1.48) at +1.45 eV. Within 1.5 eV of the Fermi level it is lowest (0.18) at −0.40 eV.", "The remaining notes are on the crystal's structure and ground state.", "The magnetic order is undecided, since the lowest states are too close to rank with confidence. DFT often gives a metal weak moments that the real one lacks, so this one's may not be real."]}, "run_times": {"this_property": ["Our DFT code, r²SCAN single point with density of states (9 atoms, 432 k-points, 2,662-point k-mesh for the density of states, spin-polarised): 1.9 min on 16 vCPUs (AMD EPYC)."]}}